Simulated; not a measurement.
{"formula": "C13H13N3OS", "space_group": "P2_1", "property": "spin–orbit splittings at the band edges", "method": {"name": "r²SCAN with spin–orbit coupling", "program": "dft", "known_error": "In our tests on 11 semiconductors with no atom heavier than tellurium, r²SCAN's split-off energies were typically 5% under the measured ones (in Carrier and Wei, arXiv:cond-mat/0403409), while its gaps are usually too narrow, and its spin splittings have had only one test against measurement (Sakano et al., arXiv:1205.3005)."}, "notes": ["The bands, and so the gap, were made self-consistent with spin–orbit coupling, with no atom moved.", "The remaining notes are on the crystal's structure and ground state.", "In a crystal of molecules, the gap in r²SCAN+rVV10 was typically 35 to 45% narrower than by G₀W₀ in our tests."], "structure": {"cell": {"a": 9.031, "b": 5.103, "c": 12.437, "beta": 91.88}, "sites": [["C", "2a", 0.0224, 0, 0.178], ["C", "2a", 0.0079, 0.4744, 0.7151], ["C", "2a", 0.048, 0.3314, 0.8971], ["C", "2a", 0.1063, 0.2799, 0.6796], ["C", "2a", 0.1346, 0.2521, 0.5691], ["C", "2a", 0.146, 0.1421, 0.8654], ["C", "2a", 0.1782, 0.1087, 0.7557], ["C", "2a", 0.2307, 0.0658, 0.5338], ["C", "2a", 0.266, 0.4737, 0.3147], ["C", "2a", 0.2791, 0.9139, 0.718], ["C", "2a", 0.3039, 0.8978, 0.6075], ["C", "2a", 0.3514, 0.7381, 0.7927], ["C", "2a", 0.4017, 0.7107, 0.1781], ["H", "2a", 0.042, 0.1047, 0.3446], ["H", "2a", 0.0253, 0.3516, 0.9817], ["H", "2a", 0.0993, 0.1481, 0.1514], ["H", "2a", 0.0777, 0.3825, 0.5125], ["H", "2a", 0.1558, 0.5112, 0.2793], ["H", "2a", 0.198, 0.0188, 0.9267], ["H", "2a", 0.2534, 0.0421, 0.4494], ["H", "2a", 0.2635, 0.4839, 0.4019], ["H", "2a", 0.3013, 0.2784, 0.2899], ["H", "2a", 0.3306, 0.7563, 0.878], ["H", "2a", 0.4302, 0.7656, 0.3382], ["H", "2a", 0.4358, 0.6136, 0.6269], ["H", "2a", 0.4751, 0.4421, 0.9201], ["O", "2a", 0.3979, 0.7228, 0.5661], ["N", "2a", 0.3691, 0.6712, 0.2809], ["N", "2a", 0.4403, 0.5548, 0.7619], ["N", "2a", 0.4998, 0.9036, 0.1581], ["S", "2a", 0.3254, 0.5344, 0.0759]], "relaxed_in": "r²SCAN+rVV10", "starting_structure": "a measured one from the Crystallography Open Database"}, "values": {"r²SCAN_gap_without_the_coupling_eV": 2.3, "r²SCAN_gap_with_the_coupling_eV": 2.3, "valence_top_at": "Γ", "conduction_bottom_at": "Γ", "valence_spin_splitting_meV": 0, "valence_spin_splitting_coefficient_α_eV_Å": "under 0.05", "conduction_spin_splitting_meV": 0, "conduction_spin_splitting_coefficient_α_eV_Å": "under 0.05"}, "ground_state": {"method": "r²SCAN+rVV10", "program": "dft", "energy_above_hull_meV_per_atom": 206, "magnetic_order": "none"}, "notes_on_the_results": {"notes": ["Without the coupling, neither edge is a threefold level that lies clear of the other bands, so no split-off energy is given.", "Spins at the valence edge: the band's two branches lie within 1 meV of each other. Near Γ they have no splitting that is linear in k, or one with a coefficient under 0.05 eV Å. The fit gives about 0.017, which is too small to be resolved here.", "Spins at the conduction edge: the band's two branches lie within 1 meV of each other. Near Γ they have no splitting that is linear in k, or one with a coefficient under 0.05 eV Å."]}, "run_times": {"this_property": ["r²SCAN single point, 2 runs (62 atoms): 7 s (24 k-points) and 46 s (72 k-points) on 16 vCPUs.", "r²SCAN single point with band energies, 2 runs (62 atoms, 24 k-points): 18 s (bands at 20 k-points) and 42 s (bands at 55 k-points) on 16 vCPUs.", "r²SCAN+SOC single point with band energies (62 atoms, 24 k-points, with a search for the band edges over many further k-points): 3.3 min on 16 vCPUs (Intel Xeon).", "Together these used 82 vCPU-minutes."]}}